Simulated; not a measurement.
{"formula": "Y2Au3Zn9", "space_group": "Cmcm", "property": "Mössbauer parameters", "of": {"nucleus": "197Au"}, "method": {"name": "r²SCAN", "program": "dft", "known_error": "Those of linear gold(I) were 11 to 38% too small, and those of square-planar gold(III) up to 1.9 mm/s off, most of all where the measured one is near zero."}, "notes": ["Spin–orbit coupling is left out, which can move the gradients at and beside Au. In our tests it moved some heavy elements' by next to nothing, and Bi's in Bi₂Se₃ by over half.", "The line was fitted to shifts from −1.47 to +2.45 mm/s, so one outside that range may be further off."], "structure": {"cell": {"a": 12.986, "b": 7.886, "c": 9.241}, "sites": [["Y", "8g", 0.1565, 0.1559, 0.25], ["Au", "4a", 0, 0, 0], ["Au", "8e", 0.3126, 0, 0], ["Zn", "4c", 0, 0.8477, 0.25], ["Zn", "8f", 0, 0.3395, 0.0481], ["Zn", "8g", 0.0986, 0.5453, 0.25], ["Zn", "16h", 0.1613, 0.1856, 0.5939]], "relaxed_in": "r²SCAN", "starting_structure": "a calculated one from the Alexandria database"}, "values": {"sites": {"Au1": {"isomer_shift_mm_per_s": null, "quadrupole_splitting_mm_per_s": -1.22, "Vzz_1e21_V_per_m2": -10.6, "asymmetry": 0.72, "Vzz_axis": "at 16° to its shortest bond (to Zn)"}, "Au2": {"isomer_shift_mm_per_s": null, "quadrupole_splitting_mm_per_s": -0.78, "Vzz_1e21_V_per_m2": -7.06, "asymmetry": 0.51, "Vzz_axis": "at 82° to its shortest bond (to Zn)"}}}, "ground_state": {"method": "r²SCAN", "program": "dft", "energy_above_hull_meV_per_atom": 19, "magnetic_order": "none"}, "notes_on_the_results": {"notes": ["The parameters are for atoms at rest. Velocities are for the γ ray of 77.3 keV. The splitting has the sign of eQVzz, for the ground level's tabulated quadrupole moment Q of +547 mb (Stone, IAEA, INDC(NDS)-0833, 2021). A site's number counts its element's sites in the structure's order.", "At Au1 the isomer shift comes out as +3.03 mm/s.", "At Au2 the isomer shift comes out as +3.21 mm/s.", "By Löwdin's projections in the DFT code, Au1's d orbitals hold 9.70 electrons, and dxy + dx²−y² − (dxz + dyz)/2 − dz² is +0.01, with z along the axis of Vzz; Au2's d orbitals hold 9.72 electrons, and dxy + dx²−y² − (dxz + dyz)/2 − dz² is 0.00, with z along the axis of Vzz. These counts move charge from anions to cations, so they compare only between sites with like neighbours, and to about 0.03 electron. A positive imbalance makes Vzz more positive, but uneven p orbitals, which aren't counted, often outweigh it.", "The isomer shift is against a source in Pt, from the density at the nucleus by a straight line that is fitted to the measured shifts of 12 sites. It misses those by nearly a fifth of their range, so the shift isn't given as a value."]}, "run_times": {"this_property": ["r²SCAN single point with electric field gradients (28 atoms, 240 k-points): 57 s on 4 vCPUs (Intel Xeon).", "r²SCAN single point with electric field gradients on a coarser k-mesh as a check (28 atoms, 128 k-points): 2.1 min on 4 vCPUs (Intel Xeon).", "r²SCAN single point (28 atoms, 192 k-points): 34 s on 16 vCPUs (AMD EPYC).", "Together these used 21 vCPU-minutes."]}}